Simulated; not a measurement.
{"material": "amorphous Si₀.₈Zr₀.₂O₂ on monolayer WSe₂", "family": "amorphous insulators on monolayer channels", "design": {"channel": "WSe2", "host": "Si", "guest": "Zr", "share": 0.2, "nitrogen": 0}, "what": "one cell of amorphous Si₀.₈Zr₀.₂O₂", "formula": "Zr7O70Si28", "method": "Quenched from the melt with the learned potential PET-MAD, which also gave the vibrations, and relaxed with its cell in r²SCAN (our DFT code). The gap with vibrations is from one snapshot, so its difference from the gap at rest is noisy. A gap is at Γ. It passes over one filled level for every 20 anions, and up to as many empty ones that are spread over fewer than ten atoms. The optical permittivity is from r²SCAN in VASP.", "check_against_measurements": {"summary": "This method failed its check, against 20 barriers for holes by photoemission on MoS₂ and WS₂ of one or more layers. A change of insulator was 1.31 eV off (root mean square), where 0.5 was allowed and predicting no change gives 1.28. The values were 1.0 eV off, and the worst, one each of TiO₂ and ZnO, 2.5 eV. Three changes of channel on silica were 0.95 eV off, against 0.57. Six conduction edges by internal photoemission were from 0.4 eV too low to 1.4 eV too high. These figures are from before hydrogen was tethered to the anions in the melt. The channel's gap, which the barrier for electrons subtracts, is unchecked, as are the density, the permittivity and the bonds.", "properties": {}}, "caveats": ["By our own rule, a cell is partly crystallised if its cations' strongest Bragg peak is over half a perfect crystal's. Glassy ones have 0.15 to 0.4 of it, and some lie between.", "The hybrid's gaps of these glasses can miss those of real films by about 2 eV either way. Silica's is 9.9 eV against a measured 8.9 (Afanas'ev and Stesmans, 2000)."], "quench_ps": 13.8, "partly_crystallised": false, "density_g_cm3": 2.663, "optical_permittivity_zz": 2.408, "gap_ev": {"r2scan": 5.543, "hse06": 6.689, "dielectric_dependent_pbe0": 9.404, "dielectric_dependent_pbe0_with_vibrations": 8.656}, "cations": {"Si": {"anions_around": 4.036, "median_bond_angstrom": 1.619}, "Zr": {"anions_around": 4.857, "median_bond_angstrom": 1.999}}, "largest_force_left_ev_angstrom": 0.026, "structure_from_learned_potential": {"lattice_angstrom": [[11.646, 0.0, 0.0], [0.0, 11.646, 0.0], [0.0, 0.0, 11.646]], "sites_fractional": [["O", 0.4347, 0.8552, 0.7064], ["O", 0.5312, 0.6625, 0.614], ["O", 0.0476, 0.9109, 0.9264], ["O", 0.4133, 0.1774, 0.6615], ["O", 0.6422, 0.9817, 0.8693], ["O", 0.412, 0.0031, 0.8716], ["O", 0.2669, 0.5179, 0.8777], ["Zr", 0.2044, 0.8162, 0.4237], ["Si", 0.0022, 0.0262, 0.2448], ["O", 0.7892, 0.2819, 0.917], ["Si", 0.548, 0.2145, 0.6393], ["O", 0.5527, 0.3061, 0.5323], ["O", 0.1433, 0.1119, 0.925], ["Zr", 0.0612, 0.6842, 0.6641], ["Zr", 0.5453, 0.4895, 0.5996], ["O", 0.7514, 0.3891, 0.1129], ["Si", 0.3415, 0.9266, 0.7799], ["O", 0.0566, 0.6929, 0.8697], ["O", 0.8923, 0.7418, 0.0894], ["O", 0.6253, 0.9077, 0.393], ["Si", 0.6719, 0.4111, 0.2234], ["Si", 0.5326, 0.0452, 0.9272], ["Si", 0.2936, 0.4158, 0.9662], ["O", 0.8141, 0.5126, 0.9359], ["O", 0.6035, 0.2974, 0.2628], ["O", 0.2189, 0.6356, 0.7015], ["Si", 0.4917, 0.9099, 0.1451], ["O", 0.4244, 0.1464, 0.3932], ["O", 0.6258, 0.7687, 0.7925], ["O", 0.4016, 0.3441, 0.9193], ["Si", 0.2571, 0.8375, 0.1248], ["O", 0.9777, 0.4333, 0.2952], ["O", 0.31, 0.4675, 0.0925], ["O", 0.0099, 0.0608, 0.1085], ["Zr", 0.8629, 0.2241, 0.78], ["O", 0.5505, 0.181, 0.9122], ["Si", 0.9482, 0.9218, 0.8036], ["O", 0.1881, 0.3262, 0.9607], ["O", 0.1202, 0.9463, 0.4884], ["Si", 0.6972, 0.0528, 0.5999], ["O", 0.7901, 0.7803, 0.2922], ["O", 0.3911, 0.483, 0.6798], ["O", 0.5784, 0.5132, 0.2048], ["Zr", 0.9348, 0.62, 0.9805], ["Si", 0.8813, 0.1491, 0.4271], ["Si", 0.5162, 0.579, 0.3118], ["Si", 0.2795, 0.1436, 0.658], ["O", 0.2674, 0.0108, 0.6995], ["O", 0.832, 0.8523, 0.8442], ["O", 0.3374, 0.3772, 0.2972], ["Zr", 0.4704, 0.9831, 0.4214], ["O", 0.1089, 0.7022, 0.5056], ["Si", 0.9109, 0.7693, 0.2261], ["Si", 0.1407, 0.2382, 0.8649], ["O", 0.7546, 0.4612, 0.3233], ["O", 0.5133, 0.4921, 0.4232], ["O", 0.0168, 0.533, 0.0942], ["O", 0.3844, 0.5982, 0.2694], ["O", 0.8641, 0.3503, 0.6714], ["O", 0.6066, 0.8367, 0.1745], ["O", 0.1817, 0.7525, 0.0405], ["O", 0.9308, 0.5752, 0.6921], ["Si", 0.0387, 0.541, 0.2326], ["Si", 0.5056, 0.7353, 0.7271], ["O", 0.0017, 0.1443, 0.4971], ["O", 0.247, 0.8422, 0.8415], ["O", 0.435, 0.9621, 0.2574], ["O", 0.7117, 0.507, 0.6344], ["O", 0.9853, 0.8871, 0.2473], ["O", 0.6095, 0.4075, 0.9392], ["Si", 0.6537, 0.8066, 0.3034], ["Zr", 0.4723, 0.3006, 0.3701], ["O", 0.4233, 0.6608, 0.8115], ["O", 0.2146, 0.2277, 0.7473], ["O", 0.9853, 0.6627, 0.2771], ["O", 0.0132, 0.2733, 0.8347], ["O", 0.2092, 0.9631, 0.0805], ["O", 0.8913, 0.0857, 0.3032], ["Si", 0.1027, 0.0198, 0.0151], ["O", 0.9185, 0.0532, 0.7842], ["O", 0.1733, 0.536, 0.2599], ["Si", 0.1197, 0.0806, 0.4593], ["O", 0.7908, 0.0786, 0.5038], ["Si", 0.8707, 0.4147, 0.3817], ["O", 0.8945, 0.4863, 0.4962], ["O", 0.5524, 0.3233, 0.7397], ["O", 0.6862, 0.1653, 0.6878], ["O", 0.2216, 0.1468, 0.5294], ["O", 0.5285, 0.0125, 0.0601], ["Si", 0.7031, 0.8826, 0.7947], ["Si", 0.3011, 0.4914, 0.2292], ["Si", 0.8475, 0.4814, 0.6283], ["Si", 0.1422, 0.7926, 0.9146], ["O", 0.114, 0.0761, 0.3157], ["Si", 0.5282, 0.3137, 0.8775], ["O", 0.0156, 0.8485, 0.7097], ["O", 0.3544, 0.8693, 0.4732], ["O", 0.5661, 0.0747, 0.5575], ["O", 0.5839, 0.6934, 0.3456], ["O", 0.2236, 0.8115, 0.2541], ["Si", 0.3252, 0.5716, 0.7632], ["O", 0.3909, 0.8291, 0.0888], ["Si", 0.7434, 0.3988, 0.9749], ["O", 0.7209, 0.9331, 0.6644], ["O", 0.8473, 0.2803, 0.4076]]}, "structure_after_r2scan": {"lattice_angstrom": [[11.595, -0.157, 0.006], [-0.157, 11.638, -0.205], [0.006, -0.205, 11.766]], "sites_fractional": [["O", 0.4264, 0.8536, 0.6974], ["O", 0.5265, 0.661, 0.6097], ["O", 0.0468, 0.9136, 0.9248], ["O", 0.4147, 0.1656, 0.6643], ["O", 0.6457, 0.9957, 0.8556], ["O", 0.4134, 0.9976, 0.8716], ["O", 0.2718, 0.5207, 0.8843], ["Zr", 0.1907, 0.8193, 0.4159], ["Si", 0.0081, 0.027, 0.2465], ["O", 0.7894, 0.2758, 0.9156], ["Si", 0.5469, 0.2128, 0.639], ["O", 0.5446, 0.3056, 0.536], ["O", 0.1398, 0.1168, 0.929], ["Zr", 0.0636, 0.6805, 0.665], ["Zr", 0.5436, 0.4889, 0.6019], ["O", 0.7484, 0.3802, 0.1146], ["Si", 0.3382, 0.9241, 0.7781], ["O", 0.0529, 0.6917, 0.867], ["O", 0.8977, 0.7367, 0.0918], ["O", 0.6215, 0.9103, 0.389], ["Si", 0.6703, 0.4059, 0.2251], ["Si", 0.5354, 0.0438, 0.9256], ["Si", 0.2958, 0.4207, 0.9711], ["O", 0.8215, 0.5046, 0.9437], ["O", 0.5992, 0.2937, 0.2664], ["O", 0.2158, 0.6222, 0.7037], ["Si", 0.496, 0.9035, 0.1388], ["O", 0.4145, 0.147, 0.3922], ["O", 0.6206, 0.7791, 0.7839], ["O", 0.4018, 0.3475, 0.9234], ["Si", 0.2561, 0.841, 0.1202], ["O", 0.9791, 0.438, 0.301], ["O", 0.3116, 0.4741, 0.0977], ["O", 0.0157, 0.0599, 0.1127], ["Zr", 0.865, 0.2233, 0.7769], ["O", 0.5441, 0.1815, 0.9228], ["Si", 0.9516, 0.9249, 0.7992], ["O", 0.1873, 0.3311, 0.9652], ["O", 0.1041, 0.9471, 0.4864], ["Si", 0.6951, 0.0539, 0.5903], ["O", 0.7921, 0.7859, 0.2902], ["O", 0.3921, 0.4774, 0.6859], ["O", 0.5784, 0.5073, 0.2092], ["Zr", 0.9456, 0.6129, 0.986], ["Si", 0.8831, 0.1523, 0.4246], ["Si", 0.5209, 0.5762, 0.3177], ["Si", 0.2786, 0.1385, 0.6642], ["O", 0.2605, 0.0077, 0.7059], ["O", 0.8293, 0.8624, 0.8342], ["O", 0.3356, 0.3793, 0.2966], ["Zr", 0.4648, 0.9861, 0.4119], ["O", 0.1127, 0.7022, 0.5082], ["Si", 0.9137, 0.7698, 0.2269], ["Si", 0.1409, 0.2404, 0.8682], ["O", 0.7555, 0.4598, 0.3232], ["O", 0.516, 0.4897, 0.4259], ["O", 0.0232, 0.5307, 0.1012], ["O", 0.3899, 0.6001, 0.2786], ["O", 0.8627, 0.3484, 0.6714], ["O", 0.6031, 0.8258, 0.1755], ["O", 0.1738, 0.7567, 0.0367], ["O", 0.9303, 0.5734, 0.6959], ["Si", 0.0415, 0.5441, 0.2383], ["Si", 0.5003, 0.7387, 0.7207], ["O", 0.0034, 0.1536, 0.4948], ["O", 0.2448, 0.8382, 0.839], ["O", 0.4405, 0.9665, 0.2471], ["O", 0.7091, 0.5042, 0.6426], ["O", 0.9921, 0.8877, 0.2484], ["O", 0.613, 0.406, 0.9414], ["Si", 0.6544, 0.8062, 0.3028], ["Zr", 0.4663, 0.3011, 0.3711], ["O", 0.4216, 0.6658, 0.808], ["O", 0.2194, 0.2265, 0.7547], ["O", 0.9876, 0.6672, 0.281], ["O", 0.0158, 0.2773, 0.8328], ["O", 0.2147, 0.9669, 0.0751], ["O", 0.896, 0.0855, 0.3022], ["Si", 0.106, 0.0223, 0.0159], ["O", 0.9277, 0.0559, 0.7772], ["O", 0.1764, 0.5422, 0.2678], ["Si", 0.1174, 0.0814, 0.4623], ["O", 0.7921, 0.0806, 0.4987], ["Si", 0.8696, 0.4157, 0.3831], ["O", 0.8888, 0.4863, 0.5004], ["O", 0.551, 0.3165, 0.7453], ["O", 0.6857, 0.166, 0.6814], ["O", 0.2206, 0.143, 0.5379], ["O", 0.5435, 0.9979, 0.0516], ["Si", 0.7027, 0.8919, 0.7833], ["Si", 0.3025, 0.4949, 0.2341], ["Si", 0.845, 0.4786, 0.632], ["Si", 0.1377, 0.795, 0.9122], ["O", 0.1202, 0.0771, 0.3199], ["Si", 0.5268, 0.3113, 0.8813], ["O", 0.021, 0.8465, 0.7111], ["O", 0.3414, 0.8795, 0.4637], ["O", 0.5649, 0.0765, 0.5478], ["O", 0.5938, 0.6903, 0.3509], ["O", 0.223, 0.8167, 0.2478], ["Si", 0.3243, 0.5683, 0.7666], ["O", 0.3893, 0.8257, 0.0828], ["Si", 0.7455, 0.392, 0.9784], ["O", 0.7188, 0.9364, 0.6534], ["O", 0.8463, 0.2808, 0.4043]]}, "run_times": ["r²SCAN and HSE06 on the channel in our DFT code, 2 runs (3 to 12 atoms): 24 to 45 s each on 16 vCPUs (AMD EPYC, Intel Xeon).", "melt, quench and vibrations of the glass with PET-MAD, 6 runs (105 atoms): 2,096 to 2,919 s each on 4 vCPUs (AMD EPYC).", "r²SCAN relaxation of the glass in our DFT code, 6 runs (105 atoms): 147 to 298 s each on 16 vCPUs (AMD EPYC, Intel Xeon).", "levels of the glass in our DFT code, once with HSE06 and twice with dielectric-dependent PBE0, 6 runs (105 atoms): 172 to 448 s each on 16 vCPUs (AMD EPYC, Intel Xeon).", "melt and quench of the film with PET-MAD, 16 runs (147 atoms): 1,331 to 2,833 s each on 4 vCPUs (AMD EPYC, Intel Xeon).", "relaxation of the sheet on the film with PET-MAD and D3, 16 runs (183 atoms): 484 to 774 s each on 4 vCPUs (AMD EPYC).", "r²SCAN+rVV10 relaxation of the stack in our DFT code, 16 runs (183 atoms): 76 to 252 s each on 16 vCPUs (AMD EPYC, Intel Xeon)."]}